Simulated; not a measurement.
{"formula": "MnGeF6", "space_group": "P2_1/c", "property": "refractive index and optical absorption", "method": {"name": "r²SCAN+U by independent particles, moved to HSE06's gap, without excitons, local fields, phonons or spin–orbit coupling", "program": "dft", "known_error": "We have no test on magnets, and in our tests on 54 other crystals with direct gaps over 1.2 eV, it missed the refractive index measured below the gap by 3% on average."}, "notes": ["In a magnet one shift for all transitions is crude, and those within an ion's own shell, which colour many such crystals, are missing.", "The onsets share the error of HSE06's gap. We have no test on such salts of divalent manganese, and in our tests on ten ionic halides without moments, to which it gave 4 to 6 eV, HSE06 was 1.1 to 2.6 eV narrower than the measured band gap.", "The remaining notes are on the crystal's structure and ground state.", "In our tests on five chlorides and bromides, the gap in r²SCAN with a U was up to 1.5 eV too narrow. We have tested no fluoride, whose gap may be several eV too narrow.", "r²SCAN+U can choose the wrong magnetic order, or give one to a crystal that really has none."], "structure": {"cell": {"a": 5.173, "b": 5.417, "c": 9.096, "beta": 124.39}, "sites": [["Mn", "2a", 0, 0, 0], ["Ge", "2d", 0.5, 0, 0.5], ["F", "4e", 0.163, 0.1773, 0.4468], ["F", "4e", 0.2771, 0.7197, 0.4477], ["F", "4e", 0.3791, 0.0229, 0.2718]], "relaxed_in": "r²SCAN+U (U = 1.7 eV on Mn)", "starting_structure": "a calculated one from the Alexandria database"}, "values": {"refractive_index_at_long_wavelengths": 1.44, "electronic_permittivity": 2.08, "refractive_index_at_589_nm": 1.45, "birefringence_at_long_wavelengths": 0.001, "birefringence_at_589_nm": 0.002, "abbe_number": 76, "onset_of_direct_absorption_at_1_per_μm_eV": 5.86, "onset_above_band_gap_eV": 0.69, "onset_of_direct_absorption_at_10_per_μm_eV": 6.69, "direct_absorption_at_589_nm_per_μm": 0, "efficiency_of_an_ideal_solar_cell_0.5_μm_thick_by_direct_absorption_percent": 0.0}, "ground_state": {"method": "r²SCAN+U", "program": "dft", "energy_above_hull_meV_per_atom": 0, "magnetic_order": "antiferromagnetic"}, "notes_on_the_results": {"notes": ["Every transition is moved up by 1.13 eV, which makes the least direct gap 5.17 eV, as in HSE06. That is also its band gap.", "The transition across r²SCAN+U's least direct gap, at Γ, is forbidden or nearly so: its Kane energy 2|p|²/m is under 0.01 eV. No transition at that point up to 3.0 eV higher has a mean Kane energy of 1 eV.", "Direct absorption that is under 1 per μm, but can still matter in a thick piece, begins at the least direct gap of 5.17 eV.", "Some polarisation reaches 1 per μm at 5.78 eV, and at 6.01 eV all of them do, a spread of 0.23 eV. The first polarisation lies along b and the last nearly perpendicular to the ab plane, 90° apart.", "Up to 12 eV, the mean ε₂, smoothed by 0.1 eV, has peaks of 0.65 at 7.0 eV and 1.4 at 10.1 eV."]}, "run_times": {"this_property": ["HSE06 single point with band energies (16 atoms, 24 k-points, bands at 5 k-points, spin-polarised): 27 s on 16 vCPUs (AMD EPYC).", "r²SCAN+U single point with independent-particle optics (16 atoms, 200 k-points, 100-point k-mesh for the optics, 128 bands, k·p interpolation between the k-points, spin-polarised): 52 s on 16 vCPUs (AMD EPYC).", "r²SCAN+U single point with independent-particle optics (16 atoms, 200 k-points, 1 k-point for the optics, 38 empty bands, spin-polarised): 39 s on 16 vCPUs (AMD EPYC).", "Together these used 31 vCPU-minutes."]}}